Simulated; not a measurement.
{"formula": "Cu2InAlS4", "space_group": "I-4", "property": "point defect", "of": {"defect": "Si on Al's site"}, "method": {"name": "r²SCAN supercell at one k-point, searched from several starting structures in PBEsol, corrected for its size, and set against HSE06's band edges", "program": "VASP 6.6.1, with our DFT code for the band edges and the permittivity, and pydefect 0.10.1 for the correction"}, "notes": ["Charges from +1 to −3 were calculated, in a supercell of 48 atoms whose images lie 10.1 Å apart. There, at one mean-value k-point, away from Γ, VASP relaxed 17 defect structures with PBEsol, and then, with r²SCAN, the best at each charge that the defect held. A relaxation stops, often at its first step in the second functional, once it is predicted to gain under 4 meV more in the first or 8 meV in the second, and that gain is counted. One that runs out of steps may have up to 50 meV left. The size correction (after Kumagai and Oba) uses a static permittivity of 9.2 to 9.7 by axis.", "Only the nearest neighbours are listed, so longer bonds may be left out.", "The remaining notes are on the crystal's structure and ground state.", "r²SCAN puts Cu's and Ag's filled d levels too high, so such a compound's gap is typically 0.6 to 1.1 eV too narrow, and can close."], "caution": "Some of these results are doubtful; see the notes after them.", "values": {"host_band_gap_eV": 2.06, "stable_charges": [1, 0], "further_charges_may_be_stable": true, "transition_levels": [{"charges": "+1/0", "above_valence_band_eV": null, "below_conduction_band_eV": null}], "formation_energy_with_fermi_level_at_valence_band_top_eV": {"+1": -0.65, "0": null, "-1": 3.87, "-2": 6.43}, "formation_energy_with_fermi_level_in_mid_gap_eV": 0.39, "growth_for_these_energies": {"favours_the_defect": "most", "chemical_potentials_from_elements_at_0_K_eV": {"Si": -0.34, "Al": -1.88}, "in_equilibrium_with": ["solid CuAlS₂ from the Materials Project", "solid CuInS₂ from the Materials Project", "solid Cu₄Si from our own calculations", "solid Cu₅Si₂S₇ (structure by analogy)", "solid CuInSiS₄ (structure by analogy)"]}, "unpaired_electrons": {"+1": 0, "0": 1}}, "structure": {"cell": {"a": 5.406, "c": 10.805}, "sites": [["Cu", "2a", 0, 0, 0], ["Cu", "2c", 0, 0.5, 0.25], ["In", "2b", 0, 0, 0.5], ["Al", "2d", 0, 0.5, 0.75], ["S", "8g", 0.2319, 0.2399, 0.8674]], "relaxed_in": "r²SCAN", "starting_structure": "a calculated one from the Materials Project"}, "ground_state": {"method": "r²SCAN", "program": "our DFT code", "energy_above_hull_meV_per_atom": 5, "magnetic_order": "none"}, "notes_on_the_results": {"notes": ["Aligned by the mean electrostatic potential, HSE06's valence-band top lies 0.77 eV below r²SCAN's, and its conduction-band bottom 0.10 eV above r²SCAN's, whose gap is 1.19 eV with the supercell's settings. Unless it is said below, a deep level stays put while those edges move, so its depth changes by that edge's shift.", "It isn't known whether the defect can turn negative.", "At a charge of +1, it has 4 S at 2.17 Å, where Al had 4 S at 2.27 Å. At a charge of 0 the defect has the localised electron. 36% of its orbital is on one In, with 43% in all on four S nearby. The In's 4 bonds to S, of 2.46 to 2.54 Å, lengthen by between 0.14 and 0.16 Å.", "At a charge of −1 it or the atoms near it can rearrange, but the best such structure that was found misses being stable by 0.48 eV where it comes nearest: it has 3 S at 2.25 to 2.34 Å, where Al had 4 S at 2.27 Å (of which 1 S is now 3.19 Å away), and lies 0.4 Å off the site, and one S atom has moved 1.2 Å away from the defect's site.", "These energies put the crystal 5 meV per atom above its competing phases of other formulas, which is within the functional's error, so it is taken as level with them, which narrows the chemical potentials' range or fixes them.", "These further numbers aren't settled. The distortion that traps the electron costs 0.52 eV, so that its light would peak at 1.45 eV.", "At a charge of 0 the electron is loosely trapped. In our tests such ones came out up to 1.1 eV deeper than in HSE06, so that charge's energy and levels aren't settled.", "These numbers aren't settled, and are only for information. With the Fermi level at the valence-band top, the formation energy came out at 1.33 eV at a charge of 0. A localised carrier's energy is from an orbital of the distorted cell without it, and moves with its band edge from r²SCAN to HSE06. Counted from the valence-band top, the runs put the level (+1/0) at 1.97 eV.", "With the Fermi level at the valence-band top, the formation energy is 8.83 eV at a charge of −3. By these runs that charge is never stable, and in a larger cell the defect may not keep it.", "With the Fermi level less than 0.65 eV above the valence-band top its energy is below zero, so it would form until it had pushed the Fermi level back."], "on_the_method": {"known_error": "Twenty donors' levels were 0.15 eV from measured ones on average, but the seven deeper than 0.1 eV were 0.4 off and the worst 1.4; formation energies were 0.5 eV off for Schottky and Frenkel pairs, nearly all in halides, and a like calculation of neutral oxygen vacancies was 0.8 eV off."}}, "run_times": {"this_property": ["Our DFT code, r²SCAN single point (8 atoms, 75 k-points): 6 s on 4 vCPUs (Intel Xeon 6975P-C).", "Our DFT code, HSE06 single point (8 atoms, 5×5×5 k-mesh): 42 s on 16 vCPUs (AMD EPYC).", "Our DFT code, r²SCAN single point with band energies (8 atoms, 128 k-points, bands at 4 k-points): 8 s on 4 vCPUs (AMD EPYC).", "Our DFT code, r²SCAN DFPT Γ-point phonons, permittivity and Born charges with their ground state (8 atoms, 128 k-points, further k-points of its own for the field's response): 32 s on 16 vCPUs (AMD EPYC 9R45).", "pydefect, finite-size charge corrections, 22 runs: 2 to 4 s each on 4 vCPUs (AMD EPYC), summing to 58 s.", "Its runs, timed or not, include those on the perfect crystal, and any on an element, but not those behind its hull of competing phases."]}}